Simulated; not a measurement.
{"formula": "Sr3MgGe2O8", "space_group": "C2/c", "property": "lattice thermal conductivity", "of": {"temperature_K": 600}, "method": {"name": "the phonons' Boltzmann equation with three-phonon, four-phonon and isotope scattering, and wave-like tunnelling between branches, on forces from r²SCAN", "program": "The DFT code, phono3py 4.13 and FourPhonon 1.3, with our own scripts for the force constants", "known_error": "In our tests near 300 K, some in PBEsol, crystals that were too anharmonic for this method or had imaginary modes came out at 0.3 to 4 times the measured value."}, "notes": ["The crystal is taken as perfectly ordered, and any mixing of its elements on one kind of site, as in a solid solution, would usually lower the conductivity, and greatly if their masses differ widely.", "An element's sites are numbered in the order in which the structure lists them.", "Wavevectors q are in the reciprocal axes of the conventional cell.", "The remaining notes are on the crystal's structure and ground state.", "The gap in r²SCAN is typically 20 to 30% too narrow, by our tests."], "caution": "Some of these results are doubtful; see the notes after them.", "values": {"conductivity_W_per_m_K": null}, "structure": {"cell": {"a": 9.614, "b": 5.608, "c": 14.072, "beta": 90.97}, "sites": [["Sr", "4e", 0, 0.0624, 0.25], ["Sr", "8f", 0.1732, 0.4804, 0.5846], ["Mg", "4a", 0, 0, 0], ["Ge", "8f", 0.1592, 0.4819, 0.8616], ["O", "8f", 0.0609, 0.2234, 0.8812], ["O", "8f", 0.0748, 0.2878, 0.4259], ["O", "8f", 0.1784, 0.4051, 0.2484], ["O", "8f", 0.1826, 0.0507, 0.075]], "relaxed_in": "r²SCAN", "starting_structure": "a guess, made by putting other elements into another crystal's structure, and relaxing or resizing it with learned potentials"}, "ground_state": {"method": "r²SCAN", "program": "dft", "energy_above_hull_meV_per_atom": 1, "magnetic_order": "none"}, "notes_on_the_results": {"notes": ["The conductivity isn't settled, since at 600 K the calculated widths of its phonons are on average 12.4% of their frequencies, and we trust this perturbation theory only up to 8%. Without four-phonon scattering, whose calculated rates are unsure once they are so high, the mean width would be 8.1%. The fitted force constants give no imaginary phonon.", "The solution itself came to 1.16 W/(m K), as a mean over directions. That and the figures below may be far off, and count as no values. In our tests, crystals that were too anharmonic mostly came out at 0.4 to 0.9 times their measured conductivities, but CuI at 4 times. The force constants were fitted to the forces in 70 randomly displaced supercells, with Born charges found by perturbation theory with r²SCAN.", "By direction, the solution came to 1.12 W/(m K) along a, 1.08 along b and 1.26 along c, and its principal values are 1.08, 1.08 and 1.31. The lowest lies 27° from a.", "The heat capacity is 2.84 MJ/(m³ K). In displacements as large as classical thermal motion's, the cubic forces are 22% of the harmonic ones. The strongest bonds set that figure, which says little of a loosely held atom. Over all the modes, most of which carry little heat, the phonons' widths are on average 12.4% of their frequencies, and would be 8.1% without four-phonon scattering. Four-phonon collisions make 30% of the scattering of those that carry the heat.", "Half of the heat is carried by phonons below 66 cm⁻¹, and nine tenths below 394, in a spectrum that reaches 857 and whose widest gap runs from 478 to 691. Half is carried by free paths of over 1.1 nm, in modes that hold 1.2% of the heat capacity. Half is carried by phonons that are faster than 2.2 km/s, and half by those that live longer than 0.60 ps. These medians follow whichever modes still carry the heat, so more scattering can raise them.", "By frequency, in steps of 100 cm⁻¹ from zero, the shares of the heat are 62, 17, 4, 7, 4, 0, 0 and 4%, with 1% above 800. By branch, counted from the lowest at each wavevector, the first 6 carry 17, 18, 6, 4, 12 and 1%, and the other 78 together 42%.", "These are the 8 modes with the largest shares of the heat on this mesh of 210 wavevectors, each with its number of equivalent wavevectors, its frequency, speed and lifetime, and their joint share: branch 5 at q = (0, 0, 1/3), ×2, 51 cm⁻¹, 5.8 km/s, 3.1 ps, 5.5%; branch 2 at q = (0, 0, 1/3), ×2, 25 cm⁻¹, 3.1 km/s, 9.0 ps, 4.5%; branch 1 at q = (0, 0, 1/3), ×2, 24 cm⁻¹, 2.9 km/s, 9.2 ps, 4.0%; branch 1 at q = (1/5, 0, 0), ×2, 21 cm⁻¹, 2.9 km/s, 10 ps, 3.6%; branch 2 at q = (1/5, 0, 0), ×2, 23 cm⁻¹, 3.2 km/s, 7.8 ps, 3.3%; branch 2 at q = (0, 1/7, 0), ×2, 30 cm⁻¹, 3.2 km/s, 4.1 ps, 2.2%; branch 5 at q = (1/5, 0, 1/3), ×2, 61 cm⁻¹, 5.4 km/s, 1.8 ps, 2.1%; branch 2 at q = (1/5, 1/7, 0), ×4, 33 cm⁻¹, 2.7 km/s, 3.3 ps, 2.0%. The modes nearest Γ also stand for the longer waves that the mesh misses, so their shares, and those of the lowest frequencies, depend on the mesh. The four-phonon rates are sampled at random, so the lifetime and share of a mode that is scattered mostly that way can be far off.", "It would be 18% higher without four-phonon scattering, the same with one isotope of each element, and the same by relaxation times, which treat every collision as resisting the flow. Tunnelling between modes gives 66% of it, or 0.76 W/(m K), which is left out of the shares of the heat above. Our own correction for the longest sound waves, which phono3py's mesh samples poorly, gives 6% of the conductivity. In grains of 100 nm, whose walls scatter every phonon, it is 1.13 W/(m K), or 97% as much. That includes 0.76 W/(m K) of tunnelling, which was calculated again with the walls' scattering added to the modes' widths. Of the heat in those grains, tunnelling aside, half is carried below 74 cm⁻¹ and nine tenths below 406, and the lowest three branches carry 38%. With tunnelling, the conductivity within such a grain is 1.10 W/(m K) along a, 1.07 along b and 1.21 along c. Tunnelling isn't calculated again for the mean values without four-phonon scattering and with one isotope of each element, but is held at 0.76 W/(m K).", "By the fitted force constants, the lowest optical mode at Γ is 55 cm⁻¹, moving the atoms mostly along a, with 49% of its kinetic energy on Sr (48% on Sr2), 23% on Ge and 22% on O (11% on O4); and the lowest mode of the waves that double the cell, at the zone-boundary point q = (1, 0, 0), is 26 cm⁻¹, with 78% of its kinetic energy on Sr (63% on Sr1 and 15% on Sr2) and 18% on O (13% on O3). Under 40 cm⁻¹ the fit can be off by tens of cm⁻¹, and can hide a weak instability. A mode can be low because its atoms are heavy, so these shares needn't show which atom is held most loosely.", "At 600 K its phonons are strongly damped. Heat then also shifts their frequencies, which is left out, and can change the value by a third or more.", "A separate calculation of its harmonic spectrum, by frozen waves, found no imaginary mode at its own wavevectors."]}, "run_times": {"this_property": ["Drawing of randomly displaced supercells: 3 s on 4 vCPUs (AMD EPYC).", "r²SCAN single point, 74 runs: from 7 s (84 atoms, 4 k-points) to 98 s (140 atoms, 2×2×2 k-mesh) on 16 vCPUs, summing to 27 min.", "r²SCAN DFPT permittivity and Born charges with their ground state (28 atoms, 32 k-points, further k-points of its own for the field's response): 38 s on 16 vCPUs (Intel Xeon).", "phono3py and FourPhonon, phonon Boltzmann transport with three-phonon scattering and randomly sampled four-phonon processes, after a fit of force constants to given forces (28 atoms, 210 three-phonon q-points): 14 min on 16 vCPUs (AMD EPYC).", "Together these used 11 vCPU-hours."]}}